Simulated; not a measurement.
{"formula": "LaS", "space_group": "Fm-3m", "property": "relaxed structure and ground state", "method": {"name": "AM05", "program": "VASP 6.6.1", "in_general": "The crystal is relaxed with density functional theory in VASP, a plane-wave PAW code, using AM05, a GGA functional, with spin. DFT starts from a learned potential's guess (PET-MAD or PET-OMat) where that lies near the starting structure, and from the starting structure too where the guess goes far. A few collinear magnetic orders are tried wherever a moment survives, and the relaxation keeps the starting symmetry unless such an order lowers it. All this is at 0 K, for perfectly ordered crystals, without zero-point energy, spin–orbit coupling, a Hubbard U or long-range dispersion forces. VASP gives the energies, forces and stresses, and our own optimiser moves the atoms and the cell, with the stress corrected for the finite cutoff."}, "structure": {"cell": {"a": 5.809}, "sites": [["La", "4a", 0, 0, 0], ["S", "4b", 0.5, 0.5, 0.5]], "relaxed_in": "AM05", "starting_structure": "a measured one from the Crystallography Open Database", "before_relaxation": {"space_group": "Fm-3m", "cell": {"a": 5.854}, "sites": [["La", "4a", 0, 0, 0], ["S", "4b", 0.5, 0.5, 0.5]]}}, "values": {"volume_Å3_per_atom": 24.5, "density_g_per_cm3": 5.79, "band_gap_eV": 0.0, "magnetic_order": "none"}, "measured": ["Measured at an unlisted temperature: a = 5.854 Å (High Temperature Science 2, 398, 1970; COD 1539531). The relaxed volume is 2.3% smaller."], "notes_on_the_results": {"notes": ["Relaxed LaS: space group Fm-3m, 2 atoms in the primitive cell, 24.50 Å³ per atom, 5.79 g/cm³", "Neighbours: La has 6 S at 2.90 Å [LaS₆ octahedron]. S has 6 La at 2.90 Å.", "Elemental S couldn't be calculated in AM05, so there is no formation energy.", "Magnetism: no moments. No lower state came from starting with parallel spins. The first, coarse run had moments, which died in the relaxation.", "Band gap (AM05): none, so it is a metal. The density of states at the Fermi level, averaged over about 0.1 eV, is 0.59 per eV per atom."]}, "run_times": {"this_calculation": ["VASP, AM05 single point, 3 runs (2 atoms, light settings): from 7 s (9×9×9 k-mesh) to 17 s (5×5×5 k-mesh, spin-polarised) on 16 vCPUs, summing to 36 s.", "The learned potential PET-OMat, finite-difference Hessian to precondition DFT's relaxation, 3 runs (2 atoms): 9 to 11 s each on 4 vCPUs (AMD EPYC), summing to 29 s.", "VASP, AM05 relaxation, 3 runs (2 atoms, 3 steps): from 43 s to 45 s (both of those: 1,024 k-points, spin-polarised) on 16 vCPUs (AMD EPYC), summing to 2.2 min.", "VASP, AM05 single point with band energies (2 atoms, 1,024 k-points, bands at 96 k-points): 18 s on 16 vCPUs (AMD EPYC).", "Together these used 52 vCPU-minutes."]}}